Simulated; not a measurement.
{"formula": "ZrCoGa2", "space_group": "I4mm", "property": "relaxed structure and formation energy", "method": {"name": "r²SCAN", "program": "dft", "known_error": "On magnetic metals in our tests, it missed measured formation enthalpies by 0.08 eV per atom and volumes by 2% on average. Its competing phases and elements may have used any of our builds. Put on one zero, their energies agreed within 0.13 meV per atom in nine of ten, but about one magnetic run in fifty ended in another state."}, "notes": ["A learned potential took the relaxation's first steps, and DFT finished it. No distortion of lower symmetry was looked for, except any that an order of spins or orbitals brings, so the crystal may be unstable against one.", "The hull is built from a list of measured and predicted phases of these elements, in the same method. Most of those were relaxed by a learned potential and then loosely by DFT, which in a few left the potential's cell as it was.", "In our tests the cohesive energies of 22 transition metals missed by 0.4 eV per atom on average, and a compound carries its elements' errors in proportion.", "The states at the Fermi level are averaged over about 0.1 eV.", "A label such as Zr1 counts that element's sites, in the structure's order.", "The formation energy is relative to ω-Zr (lower in r²SCAN than its usual form), ferromagnetic fcc Co (lower in r²SCAN than its usual form) and α-Ga.", "Our list of phases has no other structure of this formula, so none was compared.", "r²SCAN puts the magnetic metals Cr, Fe and Co too low in energy beside many of their compounds, so one that has been made can seem unstable, most of all where that element is among its competing phases. In our tests, the formation energies of CoSb, Co₂P, Zr₂Co, HfCo₂, FeGe, FeSi and Cr₃Si lay about 0.1 to 0.2 eV per atom above measured ones, but those of Pt's alloys with Cr or Fe (CrPt₃, FePt, FePt₃ and Fe₃Pt) lay about as far below."], "caution": "Some of these results are doubtful; see the notes after them.", "structure": {"cell": {"a": 12.24, "c": 8.085}, "sites": [["Zr", "2a", 0, 0, 0], ["Zr", "2a", 0, 0, 0.4609], ["Zr", "8c", 0.201, 0.201, 0.5817], ["Zr", "8d", 0.2811, 0, 0.0691], ["Co", "4b", 0, 0.5, 0.3404], ["Co", "8c", 0.1626, 0.1626, 0.9253], ["Co", "8d", 0.2165, 0, 0.4317], ["Ga", "8c", 0.1329, 0.1329, 0.2378], ["Ga", "8d", 0.1619, 0, 0.7438], ["Ga", "8d", 0.3836, 0, 0.5928], ["Ga", "16e", 0.1391, 0.3521, 0.3329]], "relaxed_in": "r²SCAN", "before_relaxation": {"source": "a calculated one from the Materials Project", "space_group": "I4mm", "cell": {"a": 12.327, "c": 8.169}, "sites": [["Zr", "2a", 0, 0, 0], ["Zr", "2a", 0, 0, 0.4582], ["Zr", "8c", 0.2012, 0.2012, 0.5806], ["Zr", "8d", 0.2828, 0, 0.0695], ["Co", "4b", 0, 0.5, 0.3429], ["Co", "8c", 0.1621, 0.1621, 0.9244], ["Co", "8d", 0.2163, 0, 0.4299], ["Ga", "8c", 0.133, 0.133, 0.2348], ["Ga", "8d", 0.1617, 0, 0.7422], ["Ga", "8d", 0.3827, 0, 0.5935], ["Ga", "16e", 0.1407, 0.3522, 0.3316]]}}, "values": {"formation_energy_eV_per_atom": -0.514, "energy_above_hull_meV_per_atom": 0, "cohesive_energy_eV_per_atom": 4.54, "band_gap_eV": 0.0, "states_at_fermi_level_per_eV_per_atom": 0.47, "unenhanced_sommerfeld_coefficient_mJ_per_K2_per_mol_of_atoms": 1.1, "density_g_per_cm3": 7.94, "volume_Å3_per_atom": 15.14, "magnetic_order": "antiferromagnetic", "kind_of_order_is_decided_in_this_method": false, "net_moment_μB_per_formula_unit": 0.0, "dimensions_of_bonding": 3, "is_polar": true, "nearest_neighbours_Å": {"Co–Ga": 2.42, "Zr–Co": 2.66, "Zr–Ga": 2.79}, "neighbours": {"Zr1": "8 Ga (4 at 2.87 and 4 at 3.00 Å), 4 Co at 2.88 Å and 5 Zr (4 at 3.49 and 1 at 3.73 Å)", "Zr2": "4 Co at 2.66 Å, 8 Ga (4 at 2.92 and 4 at 3.03 Å) and 5 Zr (4 at 3.61 and 1 at 3.73 Å)", "Zr3": "4 Co (1 at 2.68, 2 at 2.75 and 1 at 2.86 Å), 10 Ga at 2.83 to 3.33 Å and 3 Zr (1 at 3.61 and 2 at 3.67 Å)", "Zr4": "5 Co at 2.72 to 3.46 Å, 9 Ga at 2.79 to 3.04 Å and 3 Zr (1 at 3.49 and 2 at 3.67 Å)", "Co1": "8 Ga (2 at 2.46 and 6 at 2.49 Å) and 2 Zr at 3.26 Å", "Co2": "5 Ga (2 at 2.47, 2 at 2.54 and 1 at 2.58 Å) and 5 Zr at 2.68 to 2.88 Å", "Co3": "6 Ga at 2.42 to 2.61 Å and 4 Zr (1 at 2.66, 2 at 2.75 and 1 at 3.04 Å)", "Ga1": "3 Co (2 at 2.48 and 1 at 2.58 Å), 2 Ga at 2.79 Å and 6 Zr at 2.79 to 3.14 Å", "Ga2": "3 Co (2 at 2.47 and 1 at 2.61 Å), 5 Ga (2 at 2.80, 1 at 2.98 and 2 at 3.12 Å) and 5 Zr at 2.83 to 3.03 Å", "Ga3": "3 Co (1 at 2.42, 1 at 2.46 and 1 at 2.49 Å), 6 Ga at 2.67 to 2.98 Å and 2 Zr at 3.04 Å", "Ga4": "3 Co (1 at 2.49, 1 at 2.51 and 1 at 2.54 Å), 4 Ga at 2.67 to 3.12 Å and 4 Zr at 2.81 to 2.89 Å"}, "shortest_distances_of_other_pairs_Å": {"Co–Co": 3.55}, "lowest_mixture_of_other_formulas": [{"formula": "Zr3CoGa5", "space_group": "P-62m", "share_of_atoms": 0.614, "formation_energy_eV_per_atom": -0.618, "structure_is_by_analogy": true}, {"formula": "ZrCo6Ga6", "space_group": "Immm", "share_of_atoms": 0.295, "formation_energy_eV_per_atom": -0.286, "structure_is_from": "Alexandria"}, {"formula": "Co2ZrGa", "space_group": "Fm-3m", "share_of_atoms": 0.091, "formation_energy_eV_per_atom": -0.434, "structure_is_from": "the Materials Project"}], "energy_above_that_mixture_meV_per_atom": -11}, "notes_on_the_results": {"notes": ["The relaxed crystal is itself among the listed phases, one from the Materials Project, and the Materials Project or the COD lists a sample in its space group.", "The magnetic order is undecided, since the lowest states are too close to rank with confidence. DFT often gives a metal weak moments that the real one lacks, so this one's may not be real."]}, "run_times": {"relaxation_and_ground_state": ["The learned potential PET-OMat, first guess at the structure, which DFT may not use (40 atoms): 9 s on 4 vCPUs (Intel Xeon).", "r²SCAN single point, 25 runs: from 22 s (40 atoms, 96 k-points, light settings) to 15 min (80 atoms, 48 k-points, spin-polarised, light settings) on 16 vCPUs (AMD EPYC), summing to 84 min.", "r²SCAN relaxation, 3 runs (40 atoms, 81 k-points): from 33 s (2 steps) to 5.1 min (spin-polarised, 5 steps) on 16 vCPUs (AMD EPYC), summing to 8.6 min.", "r²SCAN single point with band energies (40 atoms, 160 k-points, bands at 76 k-points, spin-polarised): 6.3 min on 16 vCPUs (AMD EPYC).", "Together these used 26 vCPU-hours."]}}